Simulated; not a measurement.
{"material": "amorphous Si₂Ta₂O₉ on Si", "family": "amorphous insulators on silicon, germanium and other cubic channels", "design": {"channel": "Si", "host": "Ta", "guest": "Si", "share": 0.5, "nitrogen": 0}, "what": "one periodic stack of amorphous Si₂Ta₂O₉ and Si(001), with two interfaces", "formula": "Ta18O97Si106", "method": "A stack is periodic, with two abrupt interfaces on Si(001), and has no native oxide, interlayer, hydrogen or fixed charge. The insulator has just enough extra anions to take the electrons of the faces' cut bonds. The insulator was melted and quenched between the faces by the learned potential PET-MAD, with every mass set to 25 u, under restraints that keep the channel whole, its back bonds free of anions, the anions apart and the film unpolarised. Then r²SCAN relaxed it for up to about eight steps at one k-point, with the channel's inner planes held, and lined up the two sides by the potentials at their atoms. The insulator's edges are medians over 6 cells of the glass alone, which PET-MAD quenched and r²SCAN relaxed. They are from PBE0 with 1/ε∞ of exact exchange, in one snapshot of PET-MAD's zero-point and 300 K vibrations. The channel's edges are HSE06's at r²SCAN's lattice, with the valence edge raised as spin–orbit coupling raises r²SCAN's. The code is our DFT code, but for the channel's lattice and spin–orbit shift and the glass's ε∞, which are VASP's.", "check_against_measurements": {"summary": "This method failed its check, against internal photoemission from one group on 12 channels and photoemission from seven groups on silicon. Between channels, a change in the insulator's conduction edge over the channel's valence edge was 0.68 eV off (root mean square), where 0.5 was allowed and predicting no change gives 0.70. A change of insulator was 0.69 eV off for electrons, against 0.64, and 0.87 for holes, against 0.92. Without silica, both were about twice as far off as predicting no change. Against internal photoemission, the conduction edges of insulators other than silica lay 0.5 eV too low on silicon, on average, and 0.5 eV too high on germanium. Barriers for holes were 0.7 eV too high on average, and Al₂O₃'s and HfO₂'s on silicon 0.9 to 2.3 eV too high. Nine of the alloy channels weren't compared, SiGe among them. The channel's gap, which the barrier for electrons subtracts, is unchecked, as are the density, the permittivity and the bonds.", "properties": {}}, "caveats": ["The potential feels no long-range field, and it sets where the ions near the interface end up, and so the interface's dipole. Melting eight pairs again in r²SCAN moved their mean barriers by up to 0.7 eV, and the standard errors leave that out.", "A stack has a gap if r²SCAN gives it over 0.3 eV at its one k-point. The others are averaged in, and the mean is unsound if they are the majority.", "By our own rule, a cell is partly crystallised if its cations' strongest Bragg peak is over half a perfect crystal's. Glassy ones have 0.15 to 0.4 of it, and some lie between.", "The hybrid's gaps of these glasses can miss those of real films by about 2 eV either way. Silica's is 9.9 eV against a measured 8.9 (Afanas'ev and Stesmans, 2000)."], "against_photoemission": "This very pair wasn't compared. In the check's Si₀.₆Hf₀.₄O₂ on Si, the insulator's conduction edge over the channel's valence edge is 0.28 eV above one group's measured value, and the barrier for holes is 1.22 eV above one group's measured value. In the check's SiO₂ on Si, the insulator's conduction edge over the channel's valence edge is 0.11 eV below the median of 3 series of measurements (whose values span 0.2 eV), and the barrier for holes is 1.13 eV above the median of 5 series of measurements (whose values span 0.5 eV). In the check's Ta₂O₅ on Si, the barrier for holes is 0.53 eV above one group's measured value. This design may miss by another amount.", "this_stack": {"electron_barrier_ev": 0.856, "hole_barrier_ev": 4.784, "r2scan_gap_at_one_k_point_ev": 0.362}, "mean_of_all_stacks": {"electron_barrier_ev": 0.954, "hole_barrier_ev": 4.686, "percent_with_a_gap": 60.0}, "partly_crystallised": false, "strongest_bragg_peak_of_the_cations": 0.279, "mean_atom_of_the_channel_faces": {"bonds_to_insulator_anions": 2.0, "bonds_to_insulator_cations": 0.0, "bonds_along_the_face": 0.0, "share_with_under_four_bonds": 0.0}, "largest_force_left_ev_angstrom": 0.135, "quench_ps": 13.8, "structure_from_learned_potential": {"lattice_angstrom": [[10.88, 0.0, 0.0], [0.0, 10.88, 0.0], [0.0, 0.0, 32.271]], "sites_fractional": [["Si", 0.9772, 0.9711, 0.4259], ["Si", 0.2762, 0.2643, 0.4229], ["Si", 0.9885, 0.4991, 0.4174], ["Si", 0.278, 0.7337, 0.4231], ["Si", 0.5306, 0.0333, 0.4305], ["Si", 0.7768, 0.2968, 0.4234], ["Si", 0.4684, 0.4764, 0.4205], ["Si", 0.7599, 0.7821, 0.4213], ["Si", 0.1313, 0.3753, 0.381], ["Si", 0.3849, 0.1249, 0.3821], ["Si", 0.1327, 0.8681, 0.3852], ["Si", 0.3708, 0.6111, 0.3737], ["Si", 0.6249, 0.3811, 0.3802], ["Si", 0.8756, 0.1279, 0.3853], ["Si", 0.6249, 0.8929, 0.3804], ["Si", 0.8691, 0.6357, 0.379], ["Si", 0.0021, 0.2483, 0.3398], ["Si", 0.2519, 0.999, 0.3405], ["Si", 0.005, 0.7537, 0.3385], ["Si", 0.2445, 0.4928, 0.3343], ["Si", 0.5037, 0.2503, 0.338], ["Si", 0.7541, 0.0086, 0.3382], ["Si", 0.5022, 0.7524, 0.3383], ["Si", 0.7484, 0.5051, 0.3372], ["Si", 0.125, 0.125, 0.295], ["Si", 0.375, 0.375, 0.295], ["Si", 0.125, 0.625, 0.295], ["Si", 0.375, 0.875, 0.295], ["Si", 0.625, 0.125, 0.295], ["Si", 0.875, 0.375, 0.295], ["Si", 0.625, 0.625, 0.295], ["Si", 0.875, 0.875, 0.295], ["Si", 0.0, 0.0, 0.2528], ["Si", 0.25, 0.25, 0.2528], ["Si", 0.0, 0.5, 0.2528], ["Si", 0.25, 0.75, 0.2528], ["Si", 0.5, 0.0, 0.2528], ["Si", 0.75, 0.25, 0.2528], ["Si", 0.5, 0.5, 0.2528], ["Si", 0.75, 0.75, 0.2528], ["Si", 0.125, 0.375, 0.2107], ["Si", 0.375, 0.125, 0.2107], ["Si", 0.125, 0.875, 0.2107], ["Si", 0.375, 0.625, 0.2107], ["Si", 0.625, 0.375, 0.2107], ["Si", 0.875, 0.125, 0.2107], ["Si", 0.625, 0.875, 0.2107], ["Si", 0.875, 0.625, 0.2107], ["Si", 0.0, 0.25, 0.1686], ["Si", 0.25, 0.0, 0.1686], ["Si", 0.0, 0.75, 0.1686], ["Si", 0.25, 0.5, 0.1686], ["Si", 0.5, 0.25, 0.1686], ["Si", 0.75, 0.0, 0.1686], ["Si", 0.5, 0.75, 0.1686], ["Si", 0.75, 0.5, 0.1686], ["Si", 0.125, 0.125, 0.1264], ["Si", 0.375, 0.375, 0.1264], ["Si", 0.125, 0.625, 0.1264], ["Si", 0.375, 0.875, 0.1264], ["Si", 0.625, 0.125, 0.1264], ["Si", 0.875, 0.375, 0.1264], ["Si", 0.625, 0.625, 0.1264], ["Si", 0.875, 0.875, 0.1264], ["Si", 0.0068, 0.999, 0.0843], ["Si", 0.2468, 0.2501, 0.0834], ["Si", 0.0005, 0.5018, 0.0833], ["Si", 0.2461, 0.7529, 0.0834], ["Si", 0.4971, 0.0044, 0.0848], ["Si", 0.75, 0.2475, 0.0865], ["Si", 0.4986, 0.505, 0.085], ["Si", 0.7479, 0.7469, 0.0842], ["Si", 0.1253, 0.3772, 0.0403], ["Si", 0.3736, 0.1271, 0.0411], ["Si", 0.1309, 0.8816, 0.0382], ["Si", 0.3743, 0.631, 0.0424], ["Si", 0.622, 0.3707, 0.0469], ["Si", 0.8817, 0.1293, 0.0458], ["Si", 0.6193, 0.8752, 0.0447], ["Si", 0.8709, 0.6219, 0.0406], ["Si", 0.9787, 0.2684, 0.9999], ["Si", 0.2765, 0.9918, 0.9938], ["Si", 0.9748, 0.7759, 0.0023], ["Si", 0.2759, 0.4838, 0.0011], ["Si", 0.481, 0.275, 0.0023], ["Si", 0.7708, 0.9836, 0.0096], ["Si", 0.4766, 0.7768, 0.0006], ["Si", 0.7622, 0.464, 0.0036], ["O", 0.5205, 0.1801, 0.883], ["O", 0.1882, 0.3575, 0.7571], ["O", 0.7673, 0.3844, 0.7232], ["O", 0.0187, 0.9826, 0.6582], ["O", 0.1864, 0.9242, 0.8436], ["O", 0.9048, 0.5425, 0.6113], ["O", 0.4249, 0.7835, 0.4317], ["O", 0.87, 0.3678, 0.9889], ["O", 0.1813, 0.3489, 0.9068], ["O", 0.2214, 0.5508, 0.9591], ["Si", 0.365, 0.487, 0.8389], ["O", 0.5402, 0.2621, 0.5224], ["O", 0.6615, 0.8452, 0.829], ["O", 0.3736, 0.1662, 0.5782], ["Si", 0.5075, 0.2419, 0.838], ["O", 0.3792, 0.3661, 0.4379], ["Ta", 0.8058, 0.5848, 0.751], ["O", 0.5672, 0.4473, 0.586], ["Ta", 0.3274, 0.0235, 0.8277], ["O", 0.244, 0.6495, 0.5511], ["O", 0.7425, 0.5057, 0.7997], ["O", 0.9732, 0.5118, 0.7566], ["Si", 0.1843, 0.2877, 0.7127], ["O", 0.2875, 0.7634, 0.6218], ["O", 0.6086, 0.9525, 0.9021], ["Si", 0.2847, 0.0525, 0.5682], ["O", 0.4416, 0.5602, 0.8041], ["Si", 0.9417, 0.6806, 0.9156], ["O", 0.4335, 0.9056, 0.8491], ["O", 0.896, 0.3849, 0.4251], ["O", 0.4612, 0.7683, 0.5069], ["O", 0.4323, 0.5089, 0.6873], ["Si", 0.7838, 0.2145, 0.5703], ["O", 0.1797, 0.0877, 0.5342], ["O", 0.6613, 0.495, 0.8786], ["O", 0.4634, 0.0184, 0.7164], ["O", 0.5054, 0.5626, 0.4606], ["O", 0.784, 0.0552, 0.8266], ["O", 0.2587, 0.1592, 0.712], ["O", 0.7745, 0.1798, 0.8978], ["O", 0.2068, 0.4273, 0.5051], ["Ta", 0.5059, 0.2846, 0.5824], ["Ta", 0.6306, 0.0613, 0.7085], ["O", 0.9842, 0.5399, 0.5375], ["O", 0.5454, 0.7012, 0.9642], ["Ta", 0.1848, 0.5368, 0.9024], ["O", 0.3743, 0.9449, 0.5502], ["O", 0.7355, 0.5759, 0.554], ["Si", 0.3353, 0.652, 0.5904], ["Si", 0.5643, 0.8568, 0.8667], ["O", 0.2465, 0.9177, 0.6948], ["O", 0.5458, 0.2145, 0.9621], ["O", 0.0357, 0.2104, 0.9578], ["O", 0.035, 0.2665, 0.7069], ["Ta", 0.7904, 0.9016, 0.796], ["O", 0.9425, 0.7745, 0.8767], ["O", 0.87, 0.8804, 0.9953], ["O", 0.8381, 0.3516, 0.5656], ["O", 0.4877, 0.9858, 0.4763], ["O", 0.4252, 0.3223, 0.6341], ["O", 0.2831, 0.9971, 0.7712], ["Ta", 0.8745, 0.1888, 0.8477], ["Ta", 0.4661, 0.5425, 0.7439], ["Si", 0.6524, 0.2141, 0.4937], ["Si", 0.313, 0.0237, 0.7227], ["Si", 0.5175, 0.7107, 0.4645], ["O", 0.2336, 0.068, 0.9519], ["O", 0.0398, 0.7465, 0.646], ["Si", 0.1765, 0.0571, 0.4852], ["O", 0.0398, 0.024, 0.4687], ["O", 0.1688, 0.695, 0.8787], ["O", 0.8554, 0.3622, 0.8511], ["O", 0.2614, 0.9325, 0.4798], ["O", 0.4049, 0.3465, 0.8383], ["Si", 0.8656, 0.5007, 0.5634], ["O", 0.0139, 0.7341, 0.9557], ["O", 0.8679, 0.8738, 0.4402], ["O", 0.0283, 0.5667, 0.4587], ["O", 0.6901, 0.6484, 0.6268], ["O", 0.6177, 0.6155, 0.7384], ["Si", 0.722, 0.4229, 0.84], ["Ta", 0.1527, 0.1828, 0.9125], ["Ta", 0.075, 0.7986, 0.8379], ["O", 0.6809, 0.9935, 0.6594], ["O", 0.3601, 0.5344, 0.8863], ["O", 0.2295, 0.3796, 0.677], ["Ta", 0.8838, 0.2436, 0.7328], ["O", 0.379, 0.3795, 0.9879], ["O", 0.6543, 0.2112, 0.5975], ["O", 0.3792, 0.8828, 0.9832], ["O", 0.6767, 0.4926, 0.9636], ["O", 0.0024, 0.5467, 0.9068], ["O", 0.8255, 0.7315, 0.7769], ["Ta", 0.8602, 0.0129, 0.6421], ["O", 0.7188, 0.0471, 0.9685], ["O", 0.2349, 0.6741, 0.4661], ["O", 0.6412, 0.3017, 0.8278], ["O", 0.2265, 0.1769, 0.4606], ["O", 0.9626, 0.9031, 0.8065], ["O", 0.7314, 0.3213, 0.4717], ["O", 0.7941, 0.6797, 0.9266], ["O", 0.457, 0.1342, 0.808], ["Ta", 0.6343, 0.1154, 0.9223], ["O", 0.2123, 0.4909, 0.8288], ["Ta", 0.1467, 0.5259, 0.7736], ["O", 0.102, 0.6872, 0.7954], ["Si", 0.3938, 0.9018, 0.5028], ["O", 0.7498, 0.1498, 0.5264], ["O", 0.844, 0.6482, 0.6959], ["Ta", 0.8635, 0.6851, 0.6403], ["O", 0.2669, 0.1335, 0.8687], ["O", 0.2803, 0.5878, 0.7451], ["O", 0.592, 0.2281, 0.689], ["O", 0.7187, 0.951, 0.7461], ["O", 0.8728, 0.1249, 0.5982], ["Si", 0.6344, 0.3064, 0.7288], ["Si", 0.6172, 0.5892, 0.587], ["O", 0.6949, 0.1894, 0.7538], ["Ta", 0.6387, 0.6143, 0.9221], ["O", 0.6245, 0.1378, 0.4503], ["Si", 0.3494, 0.4349, 0.653], ["O", 0.2105, 0.997, 0.6078], ["O", 0.9279, 0.2136, 0.7868], ["O", 0.5261, 0.3796, 0.7514], ["O", 0.3088, 0.5266, 0.6168], ["O", 0.6633, 0.7406, 0.4585], ["O", 0.5541, 0.7207, 0.8844], ["O", 0.02, 0.1456, 0.8745], ["Ta", 0.167, 0.8685, 0.6449], ["O", 0.4857, 0.6633, 0.5827], ["Ta", 0.1406, 0.5712, 0.5071], ["O", 0.8384, 0.8543, 0.6213], ["O", 0.8396, 0.1153, 0.6966]]}, "structure_after_r2scan": {"lattice_angstrom": [[10.88, 0.0, 0.0], [0.0, 10.88, 0.0], [0.0, 0.0, 32.271]], "sites_fractional": [["Si", 0.9743, 0.9709, 0.4233], ["Si", 0.2737, 0.2654, 0.4206], ["Si", 0.9866, 0.4999, 0.415], ["Si", 0.275, 0.7339, 0.4204], ["Si", 0.5253, 0.0313, 0.4275], ["Si", 0.7785, 0.297, 0.4212], ["Si", 0.4671, 0.4767, 0.4184], ["Si", 0.757, 0.7824, 0.419], ["Si", 0.129, 0.3757, 0.38], ["Si", 0.3821, 0.1257, 0.3806], ["Si", 0.1313, 0.8686, 0.3842], ["Si", 0.3683, 0.6099, 0.3723], ["Si", 0.6253, 0.3816, 0.3796], ["Si", 0.8735, 0.1278, 0.3842], ["Si", 0.6219, 0.8925, 0.3787], ["Si", 0.8663, 0.6355, 0.3779], ["Si", 0.0008, 0.2476, 0.339], ["Si", 0.251, 0.9987, 0.3394], ["Si", 0.0037, 0.753, 0.3379], ["Si", 0.2429, 0.4908, 0.3333], ["Si", 0.5039, 0.2509, 0.3374], ["Si", 0.7533, 0.0081, 0.3372], ["Si", 0.5007, 0.7513, 0.3374], ["Si", 0.748, 0.5043, 0.3363], ["Si", 0.125, 0.125, 0.295], ["Si", 0.375, 0.375, 0.295], ["Si", 0.125, 0.625, 0.295], ["Si", 0.375, 0.875, 0.295], ["Si", 0.625, 0.125, 0.295], ["Si", 0.875, 0.375, 0.295], ["Si", 0.625, 0.625, 0.295], ["Si", 0.875, 0.875, 0.295], ["Si", 0.0, 0.0, 0.2528], ["Si", 0.25, 0.25, 0.2528], ["Si", 0.0, 0.5, 0.2528], ["Si", 0.25, 0.75, 0.2528], ["Si", 0.5, 0.0, 0.2528], ["Si", 0.75, 0.25, 0.2528], ["Si", 0.5, 0.5, 0.2528], ["Si", 0.75, 0.75, 0.2528], ["Si", 0.125, 0.375, 0.2107], ["Si", 0.375, 0.125, 0.2107], ["Si", 0.125, 0.875, 0.2107], ["Si", 0.375, 0.625, 0.2107], ["Si", 0.625, 0.375, 0.2107], ["Si", 0.875, 0.125, 0.2107], ["Si", 0.625, 0.875, 0.2107], ["Si", 0.875, 0.625, 0.2107], ["Si", 0.0, 0.25, 0.1686], ["Si", 0.25, 0.0, 0.1686], ["Si", 0.0, 0.75, 0.1686], ["Si", 0.25, 0.5, 0.1686], ["Si", 0.5, 0.25, 0.1686], ["Si", 0.75, 0.0, 0.1686], ["Si", 0.5, 0.75, 0.1686], ["Si", 0.75, 0.5, 0.1686], ["Si", 0.125, 0.125, 0.1264], ["Si", 0.375, 0.375, 0.1264], ["Si", 0.125, 0.625, 0.1264], ["Si", 0.375, 0.875, 0.1264], ["Si", 0.625, 0.125, 0.1264], ["Si", 0.875, 0.375, 0.1264], ["Si", 0.625, 0.625, 0.1264], ["Si", 0.875, 0.875, 0.1264], ["Si", 0.0067, 0.9984, 0.0836], ["Si", 0.2469, 0.2488, 0.0835], ["Si", 0.0005, 0.5004, 0.083], ["Si", 0.2483, 0.7506, 0.0834], ["Si", 0.499, 0.0024, 0.0846], ["Si", 0.7525, 0.2448, 0.086], ["Si", 0.5009, 0.5028, 0.085], ["Si", 0.7484, 0.7461, 0.0838], ["Si", 0.1257, 0.3752, 0.0397], ["Si", 0.3715, 0.1225, 0.0415], ["Si", 0.1315, 0.8776, 0.038], ["Si", 0.3773, 0.6283, 0.0422], ["Si", 0.6235, 0.3677, 0.0466], ["Si", 0.8808, 0.1258, 0.0434], ["Si", 0.622, 0.8756, 0.0435], ["Si", 0.8695, 0.6183, 0.0397], ["Si", 0.9801, 0.2668, 0.999], ["Si", 0.278, 0.9849, 0.994], ["Si", 0.9764, 0.7706, 0.0025], ["Si", 0.2813, 0.4779, 0.0018], ["Si", 0.481, 0.2688, 0.0041], ["Si", 0.7737, 0.978, 0.006], ["Si", 0.4796, 0.7743, 0.0007], ["Si", 0.7631, 0.4581, 0.0024], ["O", 0.5237, 0.2084, 0.8856], ["O", 0.1891, 0.3591, 0.7518], ["O", 0.7665, 0.3833, 0.7205], ["O", 0.0146, 0.9784, 0.656], ["O", 0.1897, 0.9156, 0.8414], ["O", 0.9027, 0.5416, 0.6065], ["O", 0.4211, 0.7855, 0.4295], ["O", 0.8716, 0.3647, 0.9858], ["O", 0.1858, 0.341, 0.9039], ["O", 0.2306, 0.5439, 0.958], ["Si", 0.3611, 0.4768, 0.8341], ["O", 0.5378, 0.2562, 0.5196], ["O", 0.673, 0.8382, 0.833], ["O", 0.3648, 0.166, 0.5757], ["Si", 0.5089, 0.2425, 0.8377], ["O", 0.3785, 0.3654, 0.4356], ["Ta", 0.8058, 0.5833, 0.748], ["O", 0.5618, 0.444, 0.5809], ["Ta", 0.3311, 0.0157, 0.8261], ["O", 0.2391, 0.6508, 0.5489], ["O", 0.7475, 0.5065, 0.7977], ["O", 0.9724, 0.511, 0.7523], ["Si", 0.1799, 0.287, 0.7081], ["O", 0.2857, 0.762, 0.6198], ["O", 0.581, 0.962, 0.8976], ["Si", 0.2772, 0.0512, 0.5654], ["O", 0.44, 0.554, 0.8006], ["Si", 0.9472, 0.6712, 0.9167], ["O", 0.4343, 0.8832, 0.8394], ["O", 0.8974, 0.3848, 0.4253], ["O", 0.4572, 0.7697, 0.5045], ["O", 0.4281, 0.5068, 0.6843], ["Si", 0.7782, 0.2095, 0.5676], ["O", 0.1725, 0.0874, 0.5317], ["O", 0.6643, 0.4971, 0.8761], ["O", 0.4591, 0.0186, 0.7142], ["O", 0.5023, 0.5638, 0.4586], ["O", 0.7851, 0.0574, 0.8238], ["O", 0.2544, 0.1586, 0.7069], ["O", 0.7725, 0.1757, 0.8955], ["O", 0.2063, 0.4276, 0.5006], ["Ta", 0.5008, 0.2808, 0.5787], ["Ta", 0.6287, 0.0578, 0.7085], ["O", 0.9791, 0.5334, 0.5328], ["O", 0.5531, 0.6993, 0.9646], ["Ta", 0.1904, 0.5247, 0.9028], ["O", 0.3674, 0.945, 0.5473], ["O", 0.7313, 0.5707, 0.5497], ["Si", 0.3316, 0.6514, 0.5876], ["Si", 0.5581, 0.8499, 0.8652], ["O", 0.2439, 0.9168, 0.6933], ["O", 0.5477, 0.2019, 0.9648], ["O", 0.0404, 0.2102, 0.9563], ["O", 0.0309, 0.2646, 0.7032], ["Ta", 0.7905, 0.8992, 0.7968], ["O", 0.9501, 0.7643, 0.8776], ["O", 0.8739, 0.8751, 0.9919], ["O", 0.8325, 0.347, 0.563], ["O", 0.4821, 0.9871, 0.4739], ["O", 0.4246, 0.3208, 0.6314], ["O", 0.281, 0.0087, 0.7695], ["Ta", 0.8756, 0.1865, 0.8477], ["Ta", 0.4658, 0.5422, 0.7406], ["Si", 0.6504, 0.2087, 0.4905], ["Si", 0.3091, 0.0259, 0.7204], ["Si", 0.5141, 0.7119, 0.4622], ["O", 0.2345, 0.059, 0.9509], ["O", 0.0369, 0.745, 0.6419], ["Si", 0.1709, 0.0585, 0.4824], ["O", 0.0341, 0.0261, 0.4663], ["O", 0.1763, 0.6816, 0.8755], ["O", 0.8562, 0.3595, 0.8487], ["O", 0.2557, 0.9339, 0.477], ["O", 0.3969, 0.3352, 0.8294], ["Si", 0.8616, 0.496, 0.5592], ["O", 0.0204, 0.7243, 0.9564], ["O", 0.8665, 0.8722, 0.4377], ["O", 0.0291, 0.5731, 0.4552], ["O", 0.6879, 0.644, 0.6221], ["O", 0.6177, 0.6131, 0.7349], ["Si", 0.7234, 0.4234, 0.838], ["Ta", 0.1554, 0.1743, 0.9123], ["Ta", 0.0802, 0.7876, 0.8383], ["O", 0.6797, 0.9869, 0.6599], ["O", 0.3612, 0.5175, 0.882], ["O", 0.2238, 0.377, 0.6716], ["Ta", 0.8829, 0.242, 0.7315], ["O", 0.3828, 0.3739, 0.9866], ["O", 0.6481, 0.2072, 0.5946], ["O", 0.3818, 0.8782, 0.9816], ["O", 0.676, 0.4829, 0.9615], ["O", 0.0094, 0.5384, 0.9065], ["O", 0.8233, 0.7337, 0.7708], ["Ta", 0.8555, 0.0098, 0.6408], ["O", 0.7236, 0.0327, 0.9625], ["O", 0.2353, 0.6751, 0.4642], ["O", 0.6382, 0.307, 0.8243], ["O", 0.222, 0.1784, 0.4583], ["O", 0.9598, 0.8927, 0.8084], ["O", 0.7296, 0.3168, 0.4695], ["O", 0.7992, 0.6707, 0.9265], ["O", 0.4725, 0.1194, 0.8124], ["Ta", 0.6292, 0.1145, 0.9218], ["O", 0.2105, 0.4844, 0.8235], ["Ta", 0.1467, 0.5259, 0.7696], ["O", 0.0978, 0.6836, 0.793], ["Si", 0.3881, 0.9023, 0.4998], ["O", 0.7466, 0.1441, 0.5238], ["O", 0.8416, 0.6366, 0.6913], ["Ta", 0.8603, 0.681, 0.6365], ["O", 0.2728, 0.1219, 0.8681], ["O", 0.2788, 0.5921, 0.7416], ["O", 0.5934, 0.2238, 0.6868], ["O", 0.7106, 0.9503, 0.7477], ["O", 0.8658, 0.121, 0.5964], ["Si", 0.6345, 0.3052, 0.7261], ["Si", 0.6129, 0.5853, 0.5826], ["O", 0.6943, 0.1898, 0.752], ["Ta", 0.6418, 0.6095, 0.9225], ["O", 0.6226, 0.1334, 0.4474], ["Si", 0.3465, 0.4327, 0.6497], ["O", 0.2047, 0.9935, 0.6053], ["O", 0.9289, 0.2112, 0.7849], ["O", 0.5242, 0.3791, 0.7473], ["O", 0.3069, 0.5249, 0.6135], ["O", 0.66, 0.7418, 0.4563], ["O", 0.5505, 0.7175, 0.8856], ["O", 0.023, 0.14, 0.8735], ["Ta", 0.1645, 0.8667, 0.6431], ["O", 0.4819, 0.6607, 0.5792], ["Ta", 0.139, 0.5703, 0.5036], ["O", 0.8333, 0.8516, 0.6193], ["O", 0.8382, 0.1107, 0.696]]}, "definitions": "The barrier for holes is the channel's valence edge less the insulator's, and that for electrons is the insulator's conduction edge less the channel's. By our own rule, the glass's valence edge passes over one filled level for every 20 anions, which in oxides usually puts it 0.2 to 0.7 eV under the highest, and with nitrogen can put it further. Its conduction edge passes over up to as many empty levels that are spread over fewer than ten atoms.", "run_times": ["r²SCAN and HSE06 on the channel's crystal in our DFT code (8 atoms): 26 s on 16 vCPUs (Intel Xeon).", "melt, quench and vibrations of the glass with PET-MAD, 6 runs (104 atoms): 1,718 to 2,191 s each on 4 vCPUs (AMD EPYC).", "r²SCAN relaxation of the glass in our DFT code, 6 runs (104 atoms): 182 to 539 s each on 16 vCPUs (AMD EPYC, Intel Xeon).", "levels of the glass in our DFT code, once with HSE06 and twice with dielectric-dependent PBE0, 6 runs (104 atoms): 229 to 577 s each on 16 vCPUs (AMD EPYC, Intel Xeon).", "melt and quench of the insulator on the channel with PET-MAD, 10 runs (221 atoms): 618 to 1,160 s each on 16 vCPUs (AMD EPYC, Intel Xeon).", "r²SCAN relaxation of the stack in our DFT code, 10 runs (221 atoms): 90 to 298 s each on 16 vCPUs (AMD EPYC, Intel Xeon)."]}